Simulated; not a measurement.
{"formula": "Ga5Sn", "space_group": "Immm", "property": "plasma frequency and Fermi velocity", "method": {"name": "r²SCAN", "program": "The DFT code and BoltzTraP2 26.3.1", "known_error": "In our tests on 28 metals, its plasma frequencies missed the measured ones by 13% in the median and were mostly too high, most of all in the magnets Fe and FeSn, at 1.7 and 2.6 times the measured."}, "notes": ["BoltzTraP2 interpolated the bands from 5503 irreducible k-points. The sums over the Fermi surface are at 300 K, without spin–orbit coupling. The plasma frequency is Drude's, unscreened. All electrons are taken to have one mean free path λ, which isn't calculated. Correlations that make electrons heavier are left out.", "The remaining notes are on the crystal's structure and ground state.", "r²SCAN puts grey tin, the reference for Sn, about 0.1 eV per atom too far below white tin, the metal (against the real difference in Mehl et al., arXiv:2010.07168). So a metal's formation energy can be about 0.1 eV too high for each Sn atom, as our fit to measured intermetallics also finds, with a wide scatter. That changes its energy above the hull only where elemental Sn is a competing phase."], "caution": "The crystal's structure or ground state is in some doubt; see the notes after the results.", "structure": {"cell": {"a": 4.625, "b": 5.538, "c": 9.405}, "sites": [["Ga", "2a", 0, 0, 0], ["Ga", "4i", 0, 0, 0.3039], ["Ga", "4j", 0.5, 0, 0.1536], ["Sn", "2d", 0.5, 0, 0.5]], "relaxed_in": "r²SCAN", "starting_structure": "a calculated one from the Alexandria database"}, "values": {"plasma_frequency_eV": 9.8, "rms_fermi_velocity_1e5_m_per_s": 12.9, "resistivity_times_mean_free_path_1e-16_ohm_m2": 6.94, "lowest_plasma_frequency_eV": 8.93, "highest_plasma_frequency_eV": 10.43, "resistivity_times_mean_free_path_along_best_axis_1e-16_ohm_m2": 6.26, "resistivity_times_mean_free_path_along_worst_axis_1e-16_ohm_m2": 8.07}, "ground_state": {"method": "r²SCAN", "program": "dft", "energy_above_hull_meV_per_atom": 139, "magnetic_order": "none"}, "notes_on_the_results": {"notes": ["The plasma frequency is 10.43 eV along a, 9.97 along b and 8.93 along c, with a root mean square of 9.80. On their own k-mesh, these sums have 0.44 states per eV and atom at the Fermi level.", "The resistivity times λ is 6.26 × 10⁻¹⁶ Ω m² along a, 6.73 along b and 8.07 along c, with a harmonic mean of 6.94.", "The remaining notes are on the crystal's structure and ground state.", "The crystal's relaxation began in space group C2/m with 6 atoms in the primitive cell, and ended within 0.03 Å of the higher symmetry of space group Immm.", "Started from a learned potential's guess instead, DFT relaxes the crystal into another form, with space group C2/m and 20.32 Å³ per atom, which is 11 meV per atom lower, and which the energy above the hull doesn't count."]}, "run_times": {"this_property": ["r²SCAN single point with band energies (6 atoms, 432 k-points, bands at 110 k-points): 10 s on 4 vCPUs (AMD EPYC).", "r²SCAN single point with band energies, 9 runs (6 atoms, 432 k-points): from 7 s (bands at 298 k-points) to 40 s (bands at 2,751 k-points) on 16 vCPUs (AMD EPYC), summing to 2.6 min.", "BoltzTraP2, band interpolation and Boltzmann transport, 4 runs (6 atoms, 7 bands): from 13 s (298 irreducible k-points) to 32 s (2,158 irreducible k-points) on 4 vCPUs (Intel Xeon), summing to 78 s.", "BoltzTraP2, band interpolation and Boltzmann transport (6 atoms, 7 bands, 5,503 irreducible k-points): 2.1 min on 32 vCPUs (AMD EPYC).", "Together these used 1.9 vCPU-hours."]}}